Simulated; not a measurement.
{"formula": "CaCdGe", "space_group": "P-62m", "property": "Seebeck coefficient against doping and temperature", "of": {"carriers": "holes"}, "method": {"name": "Boltzmann equation at a constant relaxation time, on r²SCAN's bands with spin–orbit coupling", "program": "The DFT code and BoltzTraP2 26.3.1", "known_error": "In our tests on six undoped semimetals at 300 K, it had the wrong sign in four, and missed the measured coefficients by 9 to 177 μV/K. In later tests with the DFT code on ScAs and WSi₂, whose bands overlap by over 1 eV, it had the right signs, and missed their small coefficients by up to 7 μV/K. Our only test on a doped crystal whose bands overlap by over 0.1 eV in r²SCAN was Cu₃SbSe₄, which is really a semiconductor, and there it missed measured coefficients by up to 340 μV/K."}, "notes": ["BoltzTraP2 interpolated the bands from 372 k-points that symmetry leaves distinct, and misses further points near the edges by about 1 meV.", "Each mass is that of one parabolic band with as many holes and the same conductivity or Seebeck coefficient. Those are of the holes alone, and count the undoped crystal's own among them.", "The values without an axis are for grains of all orientations side by side.", "While one sign of carrier conducts, the coefficient depends on how the relaxation time changes with energy, and not on its length. The second set of values has scattering in proportion to the density of states, which in doped crystals missed measurements by more, nearly always falling short, and sometimes had the wrong sign. Among undoped semimetals it had the measured sign in CoSi, NbP, NbAs, TaAs and ScAs, but on r²SCAN's bands not in Fe₂VAl.", "Doping only moves the Fermi level in the static crystal's bands, which is crude at 10²¹ per cm³. Phonon drag and polarons are left out, and whether the crystal can be so doped or so heated isn't calculated."], "caution": "Some of these results are doubtful; see the notes after them.", "values": {"net_doping_per_cm3": [1e+18, 1e+19, 1e+20, 1e+21], "seebeck_coefficient_microvolt_per_K": {"300 K": [-21, -18, 1, 20], "600 K": [-65, -61, -19, 42], "900 K": [-79, -76, -43, 62]}, "seebeck_coefficient_with_scattering_by_density_of_states_microvolt_per_K": {"300 K": [16, 15, 10, 1], "600 K": [18, 17, 9, 1], "900 K": [8, 8, 5, -2]}, "seebeck_coefficient_by_axis_microvolt_per_K": {"a": {"300 K": [-32, -27, -1, 22], "600 K": [-93, -89, -37, 44], "900 K": [-107, -104, -68, 65]}, "c": {"300 K": [-11, -9, 4, 19], "600 K": [-33, -30, -1, 40], "900 K": [-44, -42, -14, 59]}}, "conductivity_over_relaxation_time_1e18_per_ohm_m_s": {"300 K": [17, 16, 16, 48], "600 K": [20, 20, 18, 48], "900 K": [26, 26, 24, 47]}, "conductivity_over_relaxation_time_by_axis_1e18_per_ohm_m_s": {"a": {"300 K": [12, 12, 11, 37], "600 K": [16, 16, 14, 36], "900 K": [22, 21, 19, 36]}, "c": {"300 K": [25, 25, 25, 71], "600 K": [29, 29, 28, 70], "900 K": [35, 35, 34, 69]}}, "undoped_seebeck_coefficient_microvolt_per_K": {"300 K": -21, "600 K": -65, "900 K": -80}, "undoped_seebeck_coefficient_with_scattering_by_density_of_states_microvolt_per_K": {"300 K": 17, "600 K": 18, "900 K": 8}, "undoped_seebeck_coefficient_by_axis_microvolt_per_K": {"a": {"300 K": -32, "600 K": -94, "900 K": -108}, "c": {"300 K": -11, "600 K": -33, "900 K": -45}}, "undoped_conductivity_over_relaxation_time_1e18_per_ohm_m_s": {"300 K": 17, "600 K": 20, "900 K": 26}, "undoped_conductivity_over_relaxation_time_by_axis_1e18_per_ohm_m_s": {"a": {"300 K": 12, "600 K": 16, "900 K": 22}, "c": {"300 K": 25, "600 K": 29, "900 K": 35}}, "undoped_carriers_of_each_sign_per_cm3": {"300 K": 6.4e+19, "600 K": 9.7e+19, "900 K": 1.5e+20}, "fermi_level_below_the_valence_band_top_eV": {"300 K": [0.09, 0.1, 0.16, 0.53], "600 K": [0.12, 0.12, 0.17, 0.53], "900 K": [0.15, 0.15, 0.19, 0.51]}, "conductivity_mass_in_electron_masses": {"300 K": [0.25, 0.25, 0.31, 0.59], "600 K": [0.3, 0.31, 0.34, 0.59], "900 K": [0.36, 0.36, 0.39, 0.61]}, "seebeck_mass_in_electron_masses": {"300 K": [0.35, 0.34, 0.31, 0.68], "600 K": [0.36, 0.36, 0.38, 0.7], "900 K": [0.42, 0.42, 0.44, 0.74]}, "highest_power_factor_over_relaxation_time_1e10_W_per_m_K2_s": {"300 K": 2.2, "600 K": 8.3, "900 K": 18}, "doping_at_that_power_factor_per_cm3": {"300 K": 4e+20, "600 K": 1e+21, "900 K": 1e+21}, "seebeck_coefficient_at_that_power_factor_microvolt_per_K": {"300 K": 28, "600 K": 42, "900 K": 62}, "overlap_of_these_bands_eV": 0.28}, "structure": {"cell": {"a": 7.305, "c": 4.472}, "sites": [["Ca", "3f", 0.4189, 0, 0], ["Cd", "3g", 0.7454, 0, 0.5], ["Ge", "1a", 0, 0, 0], ["Ge", "2d", "1/3", "2/3", 0.5]], "relaxed_in": "r²SCAN", "starting_structure": "a calculated one from the Materials Project"}, "ground_state": {"method": "r²SCAN", "program": "dft", "energy_above_hull_meV_per_atom": 0, "magnetic_order": "none"}, "notes_on_the_results": {"notes": ["The undoped crystal's own electrons and holes change the coefficient by 10 μV/K or more up to 10²⁰ per cm³ at 300 K, up to 10²⁰ at 600 K and up to 10²⁰ at 900 K, and the second set's often at heavier doping and lower temperature too. Those values, of which some even have their sign reversed, hang on the overlap, and on giving electrons and holes the same relaxation time. r²SCAN can close a real gap. HSE06 gives these bands no gap.", "The bands have an overlap of 0.28 eV, against an overlap of 0.29 eV without spin–orbit coupling. A narrow gap or an overlap can change much with the method, and these results with it.", "Within 0.3 eV of their top, the valence bands have maxima at a point near k = (0.12, 0.02, 0) (one valley) and at a point near k = (0.05, 0, 0) (one valley, 0.26 eV lower). Here k is in the reciprocal axes of the conventional cell. Valleys with a barrier of under 15 meV between them count as one.", "If the real crystal has a gap, even HSE06 may leave it too narrow or closed, since the structure was relaxed without one, which can move the bonds that set it.", "The undoped values hang on the overlap, and the coefficient above all on the assumption that electrons and holes have the same relaxation time. At 300, 600 and 900 K the two sets disagree even in its sign, so the bands alone don't settle it.", "The highest power factor is sought among the dopings of 10¹⁷ to 10²¹ per cm³ that give the coefficient the carriers' own sign, and leave the Fermi level within 0.5 eV of the overlap. At 600 and 900 K it is still rising at one of those limits. At 300, 600 and 900 K its coefficient is under 100 μV/K in size, so the carriers' own conduction of heat would leave a poor thermoelectric."]}, "run_times": {"this_property": ["r²SCAN+SOC single point with band energies, 4 runs (9 atoms, 324 k-points): from 18 s (bands at 25 k-points) to 50 s (bands at 197 k-points) on 16 vCPUs (AMD EPYC), summing to 2.4 min.", "BoltzTraP2, band interpolation and Boltzmann transport (9 atoms, 16 bands, 372 irreducible k-points): 28 s on 4 vCPUs (AMD EPYC).", "BoltzTraP2, band interpolation and search for valleys (9 atoms, 16 bands, 372 irreducible k-points): 17 s on 4 vCPUs (AMD EPYC).", "Together these used 41 vCPU-minutes."]}}